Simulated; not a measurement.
{"formula": "Sb2SeS2", "space_group": "C2/m", "property": "refractive index and optical absorption", "method": {"name": "r²SCAN+rVV10 by independent particles, moved to HSE06's gap, without excitons, local fields, phonons or spin–orbit coupling", "program": "dft", "known_error": "In our tests on 54 crystals with direct gaps over 1.2 eV, it missed the refractive index measured below the gap by 3% on average, while Abbe numbers were about a quarter too high, and absorption near the edge was often only half the measured."}, "notes": ["Local fields would lower the index and the absorption most for light polarised perpendicular to its chains. If p, d or f levels of Sb form a band edge, spin–orbit coupling mixes them, which can shrink the spread between polarisations.", "The onsets share the error of HSE06's gap. In our tests on 150 semiconductors to which it gave 1 to 4 eV, HSE06 missed the measured gap by 0.3 eV on average, and was up to about 1 eV too narrow in ionic ones.", "Coordinates of k are in the reciprocal axes of the conventional cell.", "The remaining notes are on the crystal's structure and ground state.", "Without spin–orbit coupling, a narrow gap in r²SCAN+rVV10 of a compound of Sb, Te, Hg or Tl can be too wide as well as too narrow."], "caution": "Some of these results are doubtful; see the notes after them.", "values": {"refractive_index_at_long_wavelengths": 3.42, "electronic_permittivity": 11.7, "refractive_index_at_589_nm": 4.18, "refractive_index_at_589_nm_by_polarisation": {"at 33° from c": 3.43, "at 40° from a": 4.3, "along b": 4.73}, "birefringence_at_long_wavelengths": 0.69, "birefringence_at_589_nm": 1.3, "abbe_number": null, "onset_of_direct_absorption_at_1_per_μm_eV": 1.5, "onset_above_band_gap_eV": 0.08, "onset_of_direct_absorption_at_10_per_μm_eV": 2.08, "direct_absorption_at_589_nm_per_μm": 10, "efficiency_of_an_ideal_solar_cell_0.5_μm_thick_by_direct_absorption_percent": 29.7}, "structure": {"cell": {"a": 14.634, "b": 3.837, "c": 9.518, "beta": 96.96}, "sites": [["Sb", "4i", 0.0069, 0, 0.2867], ["Sb", "4i", 0.2497, 0, 0.6925], ["Se", "4i", 0.358, 0, 0.4966], ["S", "4i", 0.1495, 0, 0.1654], ["S", "4i", 0.4315, 0, 0.1451]], "relaxed_in": "r²SCAN+rVV10", "starting_structure": "a calculated one from the Alexandria database"}, "ground_state": {"method": "r²SCAN+rVV10", "program": "dft", "energy_above_hull_meV_per_atom": 57, "magnetic_order": "none"}, "notes_on_the_results": {"notes": ["Every transition is moved up by 0.33 eV, which makes the least direct gap 1.46 eV, as in HSE06. The band gap in HSE06 is 1.43 eV, and without phonons nothing is absorbed between the two.", "The transition across r²SCAN+rVV10's least direct gap, at a point near k = (0.79, 0, −0.17), is allowed: its Kane energy 2|p|²/m is 1.25 eV, as a mean over polarisations.", "Some polarisation reaches 1 per μm at 1.46 eV, and at 1.72 eV all of them do, a spread of 0.26 eV. The first polarisation lies at 34° from a and the last nearly perpendicular to the ac plane, 88° apart.", "Up to 8 eV, the mean ε₂, smoothed, has peaks of 20 at 3.3 eV and 20 at 4.0 eV.", "Light of 589 nm lies above the direct gap, so the index there is the real part of a complex one, which we haven't tested and which can change fast with the wavelength. The mean index rises by 0.2063 from 656 to 486 nm, for an Abbe number of 15.4, which doesn't count, since the crystal absorbs at or near those wavelengths.", "Sunlight (AM1.5G) offers 31.8 mA/cm² above the band gap of 1.43 eV, of which a film 500 nm thick on a mirror, with no reflection at its front, absorbs 28.6. With only the radiative loss of a perfect absorber with that gap, a film's efficiency would be 29.7%.", "Spin–orbit coupling, which is left out, narrows the least direct gap by 0.06 eV, and may move the onsets by as much.", "The remaining notes are on the crystal's structure and ground state.", "The crystal's relaxation began in space group P-1 with 10 atoms in the primitive cell, and ended within 0.03 Å of the higher symmetry of space group C2/m.", "Started from a learned potential's guess instead, DFT relaxes the crystal into another form, with space group C2/m and 25.88 Å³ per atom, which is 13 meV per atom lower, and which the energy above the hull doesn't count."]}, "run_times": {"this_property": ["HSE06 single point with band energies (10 atoms, 72 k-points, bands at 8 k-points): 39 s on 32 vCPUs (AMD EPYC).", "r²SCAN+rVV10 single point with independent-particle optics, 2 runs (10 atoms, 72 k-points): 35 s (1 k-point for the optics, 16 empty bands) and 11 min (49 empty bands) on 4 vCPUs (AMD EPYC).", "Together these used 68 vCPU-minutes."]}}